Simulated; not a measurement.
{"film": "amorphous Si₄O₅N₂", "guest": "Sr", "method": "Plane-wave PAW DFT in our DFT code, at Γ, in fixed periodic cells with one added atom of the guest. Many starts were proposed by a learned potential, and r²SCAN found every structure here, with a cutoff of 330 eV, coarse grids and a held total spin. Energies are single points at those structures, with a free spin and the program's search for lower electronic states, in r²SCAN, r²SCAN+rVV10 and PBEsol at 570 eV, and in HSE06 and DD-PBE0 at 510 eV. (The cutoffs are smooth, and the program's warnings quote their upper ends, 10% higher.) Another method may prefer another site, spin or path than r²SCAN's. DD-PBE0 is PBE0 with 1/ε∞ of exact exchange, here 0.39. A full shell with a wide gap was tested for a magnetic state only in r²SCAN. There is no spin–orbit coupling, and no thermal or zero-point term. A cell's highest filled and lowest empty Kohn–Sham levels are given where they lie at the guest, shifted for its images, which can put them outside the gap.", "cells": "The film is modelled by 6 periodic cells, with no surface, which were chosen from 32 for a low energy, a wide gap and few dangling bonds. First learned NEP potentials quenched them from the melt at a median rate of about 4 K/ps and a chosen density, with springs against gas molecules, and the learned PET-MAD-S 1.6 annealed those. r²SCAN, in an earlier build of our DFT code, then aged each by keeping whichever of over 100 local disturbances lowered it, and r²SCAN+rVV10 relaxed it to zero stress. This record uses 2 of them.", "check_against_measurements": "We found no measured energy of solution or charge level to check these against. Ten ions' bonds in silica, two silicate glasses and As₂Se₃ were a mean of 3.7% from those in X-ray absorption, and mostly too long, which missed our mark of 3%. The measured ions have compensating charges nearby, which these lack, and six are in a glass of another composition.", "known_errors": "Cells scatter by a median 0.14 eV, and in 10 trials another seed's first search moved the stablest energy by a mean of 0.15 eV (each about 6% of a typical one), and at worst by 0.65 eV. In cells four times as large, 9 energies at charge +1 moved by a mean of 0.02 eV (about 1%), 16 at +2 by 0.10 eV (2%), and 10 at higher charges by 0.25 eV (5%), and at worst by 0.53 eV. About a tenth of charged sites have a potential that is centred away from the guest, and can be further off. VASP's r²SCAN, at the same structures, differed from 21 energies of solution by a mean of 0.04 eV (1.5%). A search twice as hard found a site over 0.1 eV lower for 16 of 81 charges, and ended that much higher for 3. Real films have rarer and deeper sites, and other defects, than a few small cells do, and their density may differ.", "film_alone": {"atoms_in_a_cell": {"N": 20, "O": 50, "Si": 40}, "density_g_per_cm3": 2.5, "r²SCAN_permittivity_at_Γ_as_a_median_of_three_cells": {"static": 4.71, "optical": 2.55}, "gap_at_Γ_eV": {"r²SCAN": 4.7, "r²SCAN+rVV10": 4.6, "PBEsol": 4.09, "HSE06": 5.65, "DD-PBE0": 7.7}}, "definitions": "An energy of solution is that of moving one atom from its own crystal (fcc Sr, relaxed in each semilocal method on a dense mesh), or from the vacuum, to the lowest site found in a cell. Any electrons go to or from the middle of that method's gap. A real contact sets another Fermi level, and each eV higher adds the charge × 1 eV, so a negative energy needn't mean that the metal dissolves. A charge is the whole cell's, and needn't be the guest's oxidation state. Its images are corrected by Kumagai and Oba's scheme. Charges from 0 to +2 were tried. A learned potential relaxed over 100 starts in a cell, in its voids and its bonds, and at each charge r²SCAN relaxed the lowest few and some others. The guest replaces no atom, so a slow reaction with the film could end lower. A charge has values only if r²SCAN leaves no loose electron, hole or spin in the film in at least half of the cells, though the film's own bonds may take up or give a pair of electrons. A level under 0 or over the gap lies in a band. Two of the film's atoms count as bonded up to 0.33 Å over their covalent radii's sum, unless both are Si, Ge, B or P and they share two or more N, O or C neighbours. A bond is listed as broken or made only if their distance also changes by over 0.5 Å, and a metal's contacts with metals, Si or Ge aren't listed.", "stablest_charge_at_mid-gap": {"r²SCAN": "0", "r²SCAN+rVV10": "0", "PBEsol": "0", "HSE06": "0", "DD-PBE0": "+2"}, "its_mean_energy_of_solution_eV": {"from_its_crystal": {"r²SCAN": -2.49, "r²SCAN+rVV10": -2.72, "PBEsol": -2.39}, "from_the_free_atom": {"r²SCAN": -4.32, "r²SCAN+rVV10": -4.69, "PBEsol": -4.2, "HSE06": -3.74, "DD-PBE0": -3.9}}, "mean_charge_levels_over_the_valence_edge_eV": {"r²SCAN": {"+2/0": 2.08}, "r²SCAN+rVV10": {"+2/0": 2.07}, "PBEsol": {"+2/0": 1.79}, "HSE06": {"+2/0": 2.75}, "DD-PBE0": {"+2/0": 3.91}}, "methods_agree_on": {"the_stablest_charge": false, "the_sign_from_its_crystal": true, "the_sign_from_the_free_atom": true}, "by_charge": {"0": {"mean_from_its_crystal_eV": {"r²SCAN": -2.49, "r²SCAN+rVV10": -2.72, "PBEsol": -2.39}, "mean_from_the_free_atom_eV": {"r²SCAN": -4.32, "r²SCAN+rVV10": -4.69, "PBEsol": -4.2, "HSE06": -3.74, "DD-PBE0": -3.77}, "r²SCAN_lowest_sites": {"cell 1": {"from_its_crystal_eV": -2.42, "film's_bonds_changed": {"broken": {"Si–N": 1}, "made": {"Si–Si": 1}}, "neighbours_Å": "N 2.42, O 2.56, O 2.67, O 2.86, N 2.88", "guest's_Bader_charge_e": 1.68, "cell's_moment_μB": 0, "atoms_within_3.6_Å_of_the_guest_xyz": "N -0.73 -2.20 0.68; O -0.30 -0.47 2.50; O -2.45 0.87 -0.62; O 2.42 1.40 0.61; N -0.88 0.64 -2.67; O 0.91 1.74 2.54; Si -0.93 -2.02 2.35; Si 0.84 0.32 3.31; Si -2.58 0.87 -2.26; N 0.28 -2.22 -2.79; O -3.22 -0.25 1.57"}, "cell 2": {"from_its_crystal_eV": -2.55, "film's_bonds_changed": {"broken": {"Si–N": 1}}, "neighbours_Å": "N 2.44, O 2.47, O 2.59, O 2.59, O 2.74, O 2.91, N 3.20", "guest's_Bader_charge_e": 1.66, "cell's_moment_μB": 0, "highest_filled_level": {"over_the_film's_valence_edge_eV": 1.68, "share_on_the_guest": 0.01}, "atoms_within_3.6_Å_of_the_guest_xyz": "N -2.40 0.38 -0.27; O 1.23 2.14 0.12; O 1.71 -1.13 1.58; O 0.63 1.00 2.30; O 1.36 -2.31 -0.53; O -0.98 1.69 -2.15; N 1.60 1.41 -2.39; Si -2.49 1.57 -1.42; Si 1.78 -0.01 2.79; Si 0.92 2.65 1.77; O -0.72 2.91 1.45; Si 2.53 -2.17 0.62; N -0.39 -2.12 -2.63; O -1.54 -2.93 1.06; Si 1.81 2.73 -1.25; Si 1.24 -2.55 -2.15; Si -3.46 -0.90 -0.21"}}}, "+1": {"mean_from_its_crystal_eV": {"r²SCAN": -2.04, "r²SCAN+rVV10": -2.31, "PBEsol": -1.78}, "mean_from_the_free_atom_eV": {"r²SCAN": -3.87, "r²SCAN+rVV10": -4.28, "PBEsol": -3.59, "HSE06": -3.41, "DD-PBE0": -3.65}, "r²SCAN_lowest_sites": {"cell 1": {"from_its_crystal_eV": -1.68, "charge_correction_in_that_eV": 0.47, "film's_bonds_changed": {"broken": {"Si–N": 1}}, "neighbours_Å": "N 2.47, O 2.50, O 2.66, O 2.81, N 2.92, O 2.94, O 3.21", "guest's_Bader_charge_e": 1.69, "cell's_moment_μB": 1.0, "guest's_Hirshfeld_moment_μB": 0.01, "atoms_within_3.6_Å_of_the_guest_xyz": "N -0.48 -2.34 0.63; O 0.09 -0.63 2.42; O -2.30 1.07 -0.80; O -2.48 -0.12 1.31; N -0.75 0.54 -2.76; O 2.59 1.24 0.60; Si -0.57 -2.15 2.30; O 1.07 1.67 2.52; Si 1.06 0.26 3.31; Si -3.41 0.76 0.33; Si -2.44 0.84 -2.41"}, "cell 2": {"from_its_crystal_eV": -2.39, "charge_correction_in_that_eV": 0.4, "film's_bonds_changed": {"broken": {"Si–N": 1}}, "neighbours_Å": "N 2.42, O 2.59, O 2.64, O 2.65, O 2.73, O 2.96, N 3.10, N 3.22", "guest's_Bader_charge_e": 1.66, "cell's_moment_μB": 1.0, "guest's_Hirshfeld_moment_μB": 0.01, "highest_filled_level": {"over_the_film's_valence_edge_eV": -0.22, "share_on_the_guest": 0.0}, "lowest_empty_level": {"over_the_film's_valence_edge_eV": 2.54, "share_on_the_guest": 0.01}, "atoms_within_3.6_Å_of_the_guest_xyz": "N -2.35 0.57 -0.17; O 1.04 2.37 0.21; O 1.71 -1.05 1.71; O 1.43 -2.19 -0.41; O 0.71 1.11 2.39; O -0.98 1.88 -2.06; N -0.35 -1.86 -2.46; N 1.60 1.62 -2.28; O -1.44 -2.65 1.20; Si -2.48 1.77 -1.31; Si 1.28 -2.35 -2.03; Si 1.13 2.62 1.84; Si 2.58 -2.07 0.76; Si 1.82 0.04 2.92; Si -3.44 -0.70 -0.08; O 2.27 -1.15 -2.53"}}}, "+2": {"mean_from_its_crystal_eV": {"r²SCAN": -1.95, "r²SCAN+rVV10": -2.25, "PBEsol": -1.87}, "mean_from_the_free_atom_eV": {"r²SCAN": -3.78, "r²SCAN+rVV10": -4.23, "PBEsol": -3.68, "HSE06": -3.6, "DD-PBE0": -3.9}, "r²SCAN_lowest_sites": {"cell 1": {"from_its_crystal_eV": -2.31, "charge_correction_in_that_eV": 1.41, "film's_bonds_changed": {"broken": {"Si–N": 1}, "made": {"Si–O": 1}}, "neighbours_Å": "N 2.44, O 2.61, O 2.80, N 2.82, O 2.92, N 3.23", "guest's_Bader_charge_e": 1.7, "cell's_moment_μB": 0, "atoms_within_3.6_Å_of_the_guest_xyz": "N -1.02 -2.02 0.90; O -0.27 -0.27 2.58; O 2.12 1.53 0.99; N -1.24 0.78 -2.41; O -2.73 0.98 -0.28; N -0.12 -2.04 -2.50; Si -0.93 -1.79 2.56; O 1.17 2.08 -2.39; Si -0.82 -0.71 -3.33"}, "cell 2": {"from_its_crystal_eV": -1.6, "charge_correction_in_that_eV": 1.63, "film's_bonds_changed": "none", "neighbours_Å": "O 2.63, O 2.66, O 2.70, O 2.92, O 2.96, N 3.22", "guest's_Bader_charge_e": 1.77, "cell's_moment_μB": 0, "atoms_within_3.6_Å_of_the_guest_xyz": "O 0.48 0.60 2.51; O -1.16 -2.40 -0.02; O -0.04 0.73 -2.60; O 2.04 -1.10 1.76; O 1.30 -2.54 -0.76; N -1.86 1.75 1.96; O -1.88 -0.88 -2.50; O 1.33 2.60 -1.55; Si 0.04 -3.50 -0.36; Si -0.88 1.16 3.28; O -3.37 -1.10 -0.59; Si 1.55 -0.46 3.21"}}}}, "doubts": ["Some of these results are doubtful; see the notes after them."], "notes_on_the_results": {"doubts": ["No lower charge than the stablest was tried.", "At charge +1 in cell 1, in r²SCAN, r²SCAN+rVV10, PBEsol, HSE06 and DD-PBE0, much of the spin lies in the film, away from the guest."]}, "run_times": ["the guest's starting places, by geometry alone, 2 runs: 7 to 10 s each on 4 vCPUs (AMD EPYC 9755).", "relaxations with a learned potential, and not DFT, 12 runs (111 atoms): 5 to 27 s each on one shared H100.", "relaxations at each charge, in r²SCAN at the searches' cutoff, in our DFT code, 2 runs (111 atoms): 56 to 128 s each on one H100.", "single points in r²SCAN, then r²SCAN+rVV10, then PBEsol, with the search for lower states, in our DFT code, 8 runs (110 to 111 atoms): 59 to 210 s each on 8 vCPUs (AMD EPYC, AMD EPYC 9755).", "single points in HSE06, then DD-PBE0, with the search for lower states, in our DFT code, 2 runs (110 atoms): 13 s each on one H200.", "single points in HSE06, then DD-PBE0, with the search for lower states, in our DFT code, 6 runs (111 atoms): 20 to 25 s each on one H100.", "relaxations of the film with the guest taken out, in r²SCAN at the searches' cutoff, in our DFT code, 2 runs (110 atoms): 300 to 415 s each on 4 vCPUs (AMD EPYC 9755).", "the free atom in r²SCAN, in our DFT code (1 atoms): 42 s on 8 vCPUs (AMD EPYC).", "the free atom in r²SCAN+rVV10, in our DFT code (1 atoms): 44 s on 8 vCPUs (AMD EPYC).", "the free atom in PBEsol, in our DFT code (1 atoms): 8 s on 8 vCPUs (AMD EPYC).", "the free atom in HSE06, in our DFT code (1 atoms): 36 s on 8 vCPUs (AMD EPYC).", "the free atom in DD-PBE0, in our DFT code (1 atoms): 54 s on 8 vCPUs (AMD EPYC 9755).", "the guest's own crystal, relaxed in r²SCAN, in our DFT code (1 atoms): 41 s on 8 vCPUs (AMD EPYC).", "the guest's own crystal, relaxed in r²SCAN+rVV10, in our DFT code (1 atoms): 44 s on 8 vCPUs (AMD EPYC).", "the guest's own crystal, relaxed in PBEsol, in our DFT code (1 atoms): 12 s on 8 vCPUs (AMD EPYC)."]}